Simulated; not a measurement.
{"formula": "YCu2InO4", "space_group": "P-3m1", "property": "effective masses", "method": {"name": "r²SCAN without spin–orbit coupling or phonons, as the bare bands' conductivity masses, averaged over each edge's carriers at 300 K", "program": "The DFT code and BoltzTraP2 26.3.1"}, "notes": ["A carrier's mass is the harmonic mean over directions.", "The distance to the next band is the least at one k-point, among the states within 0.1 eV of the edge.", "Spin–orbit coupling on its heavy atoms can change the masses markedly.", "The remaining notes are on the crystal's structure and ground state.", "r²SCAN binds monovalent Cu in oxides too weakly against divalent Cu and the metal, by about 0.1 eV for each Cu atom in our test against measurement. So it makes Cu₂O unstable against CuO and Cu, though the real one is stable.", "r²SCAN puts Cu's and Ag's filled d levels too high, so such a compound's gap is typically 0.8 to 1.5 eV too narrow, and can close."], "caution": "Some of these results are doubtful; see the notes after them.", "structure": {"cell": {"a": 3.428, "c": 11.42}, "sites": [["Y", "1a", 0, 0, 0], ["Cu", "2d", "1/3", "2/3", 0.2528], ["In", "1b", 0, 0, 0.5], ["O", "2d", "1/3", "2/3", 0.0942], ["O", "2d", "1/3", "2/3", 0.4124]], "relaxed_in": "r²SCAN", "starting_structure": "a calculated one from the Open Quantum Materials Database"}, "values": {"electron_mass_mₑ": 0.54, "electron_masses_by_direction_mₑ": {"in the ab plane": 0.42, "along c": 1.4}, "electron_density_of_states_mass_mₑ": 0.59, "effective_density_of_conduction_states_at_300_K_per_cm3": 1.1e+19, "conduction_bottom_at": "Γ", "distance_to_the_next_conduction_band_eV": 2.44, "hole_mass_mₑ": 3.2, "hole_masses_by_direction_mₑ": {"in the ab plane": 2.3, "along c": 16}, "hole_density_of_states_mass_mₑ": 11, "effective_density_of_valence_states_at_300_K_per_cm3": 8.9e+20, "valence_top_at": "H", "distance_to_the_next_valence_band_eV": 0.0}, "ground_state": {"method": "r²SCAN", "program": "dft", "energy_above_hull_meV_per_atom": 40, "magnetic_order": "none"}, "notes_on_the_results": {"notes": ["Two bands meet at the valence top.", "The gap of these bands, 0.91 eV, is well under HSE06's with spin–orbit coupling, 1.89, so their edges may be other states than the real ones, or have other shapes."], "on_the_method": {"known_error": "We have no test on bands as narrow as its holes', whose masses depend strongly on the functional, and whose real carriers often hop as small polarons."}}, "run_times": {"this_property": ["r²SCAN single point with band energies, 2 runs (8 atoms, 225 k-points): 8 s (bands at 1 k-point) and 9 s (bands at 69 k-points) on 4 vCPUs (AMD EPYC).", "r²SCAN single point with band energies, 4 runs (8 atoms, 225 k-points): from 8 s (bands at 261 k-points) to 10 s (bands at 233 k-points) on 16 vCPUs (AMD EPYC), summing to 35 s.", "BoltzTraP2, band interpolation and Boltzmann transport (8 atoms, 4 bands, 523 irreducible k-points): 12 s on 4 vCPUs (AMD EPYC).", "Together these used 11 vCPU-minutes."]}}